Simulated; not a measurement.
{"formula": "Ba4Mn3O10", "space_group": "Cmce", "property": "barrier to an ion's migration", "of": {"ion": "O", "charge": -2, "mechanism": "vacancy", "path": "the easiest"}, "method": {"name": "r²SCAN+U (U = 1.7 eV on Mn) in a supercell, on paths from nudged elastic bands in the learned potential PET-OMat", "program": "The DFT code, with UPET 0.3.1 and ASE 3.30 for the paths", "known_error": "For doubly charged ions in magnets we have compared only two barriers with measurements, and r²SCAN+U was within the measured range for Co in CoO, and 0.4 eV above it for Ni in NiO, where half of that came from a saddle that ended in a higher electronic state."}, "notes": ["The barrier is the least energy, above the lowest form of one isolated vacancy, at which the hops that were found join into an endless path. The energy to make the vacancy, its binding to other defects, and zero-point motion are left out.", "The supercell has 102 atoms and repeats every 10.8 Å, with the crystal's lattice held. The vacancy is made by removing O²⁻, against a uniform background charge, so no polaron goes with it.", "The potential's own figures and the size corrections come from structures that the learned potential PET-OMat relaxed and DFT didn't. The potential was trained on PBE, and has no notion of charge.", "Each energy has its own size correction, for the strain between the defect and its periodic copies, which the potential finds in a cell of 306 atoms.", "An element's sites are numbered in the order in which the structure lists them.", "The search follows a limited number of forms and hops, and can miss a lower path.", "Fixed settings of the search for hops, unless a run says otherwise: BFGS relaxes the defect's forms to 0.015 eV/Å or for 150 steps, whichever comes first. Each hop is first relaxed halfway along, in up to 5 of the roomiest ways past the atoms in between. Only hops that may bear on a barrier, and a few more, get a band, by one of those ways. Another way gets one only if its middle lies below that band's top, so a lower way can be missed. A band starts with 5 to 9 images between its ends, and has springs of 1 eV/Å² and the improved tangent. FIRE moves it to 0.3 eV/Å or for 25 steps, and then, with its top image climbing and looser limits for the others, to 0.04 eV/Å or for 80 steps. A band that passes a resting place is split there. A top image that hasn't settled is then moved on its own, by BFGS. A hop is given up if its ends relax to other places, if over 0.12 eV/Å is left on its top image, or if an atom jumps over 2.2 Å between images. In a larger cell BFGS relaxes each form and saddle to 0.01 eV/Å or for 110 steps, with a saddle kept from moving along its unstable mode, or along its band if none is found. It counts as lost there if its fastest atom's distance to one of its 4 nearest neighbours changes by over 0.3 Å. Any band still running 120 minutes into the search is stopped, and so is any relaxation at 180 minutes.", "Fixed settings of the denser bands in PET-OMat: up to 12 hops that still have no saddle, and may decide the easiest path or the barrier that was asked for, get such bands from two starts, and keep the lower. Those have 7 to 35 images between their ends, whatever number the run has set, and springs of 5 eV/Å². FIRE moves them whole for up to 250 steps, and only then do their top images climb, by BFGS. They are given up 220 minutes into the search, and in this potential the search's other two limits on time are 180 minutes longer than usual.", "Fixed settings of DFT's correction of a hop: it takes up to 10 quasi-Newton steps, which start from the potential's force constants and move no atom over 0.2 Å. They end once the next is predicted to change the energy by under 0.02 eV, or 0.06 after the last that is allowed, and that change is added. A saddle whose first forces reach 0.15 eV/Å (rms) is also tested by a step off it, if any step is left.", "The remaining notes are on the crystal's structure and ground state.", "In our tests on oxides, the gap in r²SCAN with a U missed measured ones by 0.5 eV on average, and was about as often too wide as too narrow.", "r²SCAN+U can choose the wrong magnetic order, or give one to a crystal that really has none."], "caution": "Some of these results are doubtful; see the notes after them.", "structure": {"cell": {"a": 5.692, "b": 13.131, "c": 12.782}, "sites": [["Ba", "8f", 0, 0.0385, 0.3587], ["Ba", "8f", 0, 0.2442, 0.111], ["Mn", "4a", 0, 0, 0], ["Mn", "8f", 0, 0.1239, 0.8472], ["O", "8e", 0.25, 0.383, 0.25], ["O", "8f", 0, 0.0331, 0.1447], ["O", "8f", 0, 0.2384, 0.3535], ["O", "16g", 0.2193, 0.1027, 0.9619]], "relaxed_in": "r²SCAN+U (U = 1.7 eV on Mn)", "starting_structure": "a calculated one from the Materials Project"}, "values": {"barrier_eV": 0.59, "path_crosses_the_crystal": "along a", "hops_calculated_in_DFT": [{"between": "O3 and O1", "length_Å": 2.72, "saddle_above_the_lowest_form_eV": 0.59}], "energy_above_the_lowest_form_eV": {"O3": 0.0, "O1": 0.25}, "neighbours_of_the_moving_ion": {"at_the_limiting_saddle": "1 Mn at 1.75 Å", "nearest_other_atom_there": "O at 2.65 Å", "nearest_Mn_there_had_they_not_moved": "1.63 Å", "nearest_Mn_when_it_is_on_its_lattice_site": "2 at 1.89 Å"}, "size_correction_in_the_barrier_eV": -0.02, "by_the_learned_potential_alone": {"barrier_eV": 0.67, "energies_along_the_limiting_hop_without_size_correction_eV": [0.0, 0.12, 0.49, 0.69, 0.52, 0.29, 0.19], "limiting_hop_bows_by_Å": 0.4}}, "ground_state": {"method": "r²SCAN+U", "program": "dft", "energy_above_hull_meV_per_atom": 0, "magnetic_order": "antiferromagnetic"}, "notes_on_the_results": {"notes": ["As the potential relaxes it, without DFT, the vacancy is lowest at O3. It is 0.24 eV higher at O1, 0.64 eV higher at O4 and 0.75 eV higher at O2.", "The supercell's net moment is 0.0 μB with the vacancy at rest, and 0.0 at the saddle. Each was started from one pattern of spins, and other states of the spins or orbitals, which weren't searched, could shift the barrier.", "On the potential's vacancy and saddle, r²SCAN+U found forces of 0.45 eV/Å (rms). Relaxing them in r²SCAN+U moved atoms by up to 0.27 Å. That took 5 steps for the vacancy and 6 steps for the saddle.", "Of 24 candidate hops, the potential has a finished band for 11. With no correction for the cell's size, it has the limiting hop's top at 0.69 eV. The lowest hops that this calculation left to the potential are one from O4 to O4, of 2.50 Å along a, with its top at 1.15 eV; one from O3 to O4, of 2.80 Å, at 1.49 eV; one from O1 to O1, of 2.85 Å along a, at 1.52 eV. Those with no finished band include one from O4 to O2, of 2.57 Å, whose roughly relaxed middle lies at 1.89 eV.", "By the potential alone, on structures that it relaxed and with its size corrections, joining hops into one network in the ac plane takes 1.1 eV more than its own easiest path.", "Joining hops into one network in all three directions takes 2.60 eV, by a calculation that rests partly on structures which only the potential relaxed.", "To the potential this lattice is squeezed, with a mean pressure of 4.7 GPa, which can shift its own values. PET-OMat learned the oxides and fluorides of Mn with a Hubbard U. PET-OMat takes no spins as input, and learned mostly from parallel ones.", "In the supercell the potential has 0.69 eV for the saddle that limits its own easiest path, and on the same structures, with no atom moved, a second potential, MACE-MPA-0, has 0.45 eV.", "The remaining notes are on the crystal's structure and ground state.", "In rougher runs, whose k-points may differ, another magnetic order lies only 2.0 meV per Mn above the one that is given, and has a gap in r²SCAN+U that is about 0.3 eV narrower."]}, "run_times": {"this_property": ["The learned potential PET-OMat, relaxations and nudged elastic bands for a vacancy's hops, then single points of the smaller cell in MACE-MPA-0 (101 atoms, at least 11 paths, minima and saddles relaxed again with 305 atoms): 12 min on 16 vCPUs (AMD EPYC).", "The learned potential PET-OMat, finite-difference Hessian to precondition DFT's steps, 3 runs (101 atoms): 1.7 to 1.8 min each on 4 vCPUs (AMD EPYC), summing to 5.2 min.", "r²SCAN+U single point, 19 runs (101 atoms, 1 k-point, spin-polarised, charged cell): 21 to 35 s each on 16 vCPUs (AMD EPYC), summing to 9.0 min.", "Together these used 5.9 vCPU-hours."]}}